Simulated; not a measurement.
{"formula": "Zr2TiSnO8", "space_group": "P2", "property": "relaxed structure and formation energy", "method": {"name": "r²SCAN", "program": "dft", "known_error": "On oxides and halides in our tests, it missed measured formation enthalpies by 0.07 eV per atom and volumes by 1% on average. Its competing phases and elements may have used one too. Put on one zero, their energies agreed within 0.13 meV per atom in nine of ten, but about one magnetic run in fifty ended in another state."}, "notes": ["A learned potential took the relaxation's first steps, and DFT finished it. No distortion of lower symmetry was looked for, except any that an order of spins or orbitals brings, so the crystal may be unstable against one.", "The values with spin–orbit coupling rest on a further run, with no atom moved. All the others leave it out.", "The hull is built from a list of measured and predicted phases of these elements, in the same method. Most of those were relaxed by a learned potential and then loosely by DFT, which in a few left the potential's cell as it was.", "In our tests the cohesive energies of 22 transition metals missed by 0.4 eV per atom on average, and a compound carries its elements' errors in proportion.", "A label such as Zr1 counts that element's sites, in the structure's order.", "Our list of phases has no other structure of this formula, so none was compared.", "The relaxed crystal is itself among the listed phases, one from the Materials Project.", "In a wide-gap oxide of Ti, V, Nb, Ta, Mo or W, the gap in r²SCAN is typically 0 to 15% below the measured edge of absorption, by our tests."], "values": {"formation_energy_eV_per_atom": -3.117, "energy_above_hull_meV_per_atom": 52, "cohesive_energy_eV_per_atom": 6.62, "band_gap_eV": 3.43, "gap_is_direct": false, "least_direct_gap_eV": 3.47, "density_g_per_cm3": 5.6, "volume_Å3_per_atom": 11.79, "magnetic_order": "none", "formation_energy_with_spin_orbit_eV_per_atom": -3.116, "band_gap_with_spin_orbit_eV": 3.42, "least_direct_gap_with_spin_orbit_eV": 3.46, "dimensions_of_bonding": 3, "is_polar": true, "nearest_neighbours_Å": {"Ti–O": 1.87, "Zr–O": 2.01, "Sn–O": 2.03}, "neighbours": {"Zr1": "6 O (4 at 2.06 and 2 at 2.17 Å) [ZrO₆ octahedron, angles 75 to 102°]", "Zr2": "6 O (2 at 2.01, 2 at 2.06 and 2 at 2.30 Å) [ZrO₆ octahedron, uneven bonds, angles 76 to 108°]", "Ti": "6 O (2 at 1.87, 2 at 2.01 and 2 at 2.11 Å) [TiO₆ octahedron, uneven bonds, angles 78 to 106°]", "Sn": "6 O (2 at 2.03 and 4 at 2.10 Å) [SnO₆ octahedron, angles 80 to 107°]", "O1": "2 Zr at 2.01 and 2.06 Å and 1 Ti at 2.11 Å", "O2 and O3": "1 Ti at 1.87 to 2.01 Å, 1 Sn at 2.03 to 2.10 Å and 1 Zr at 2.17 to 2.30 Å", "O4": "2 Zr at 2.06 Å and 1 Sn at 2.10 Å"}, "shortest_distances_of_other_pairs_Å": {"Zr–Ti": 3.27, "Zr–Sn": 3.33, "Zr–Zr": 3.59, "Ti–Sn": 3.59}, "lowest_mixture_of_other_formulas": [{"formula": "ZrO2", "space_group": "P2_1/c", "share_of_atoms": 0.5, "formation_energy_eV_per_atom": -3.742, "structure_is_from": "the Materials Project"}, {"formula": "SnO2", "space_group": "P4_2/mnm", "share_of_atoms": 0.25, "formation_energy_eV_per_atom": -1.869, "structure_is_from": "the Materials Project"}, {"formula": "TiO2", "space_group": "I4_1/amd", "share_of_atoms": 0.25, "formation_energy_eV_per_atom": -3.326, "structure_is_from": "the Materials Project"}], "energy_above_that_mixture_meV_per_atom": 52}, "structure": {"cell": {"a": 4.824, "b": 5.693, "c": 5.15, "beta": 90.73}, "sites": [["Zr", "1a", 0, 0, 0], ["Zr", "1d", 0.5, 0.1359, 0.5], ["Ti", "1b", 0, 0.6456, 0.5], ["Sn", "1c", 0.5, 0.5064, 0], ["O", "2e", 0.2189, 0.9277, 0.6696], ["O", "2e", 0.2297, 0.7189, 0.1882], ["O", "2e", 0.2558, 0.4471, 0.6658], ["O", "2e", 0.2825, 0.2262, 0.1675]], "relaxed_in": "r²SCAN", "before_relaxation": {"source": "a calculated one from the Materials Project", "space_group": "P2", "cell": {"a": 4.895, "b": 5.761, "c": 5.197, "beta": 90.83}, "sites": [["Zr", "1a", 0, 0, 0], ["Zr", "1d", 0.5, 0.1275, 0.5], ["Ti", "1b", 0, 0.6396, 0.5], ["Sn", "1c", 0.5, 0.5065, 0], ["O", "2e", 0.2193, 0.9228, 0.6718], ["O", "2e", 0.2297, 0.7185, 0.1904], ["O", "2e", 0.2533, 0.4428, 0.6663], ["O", "2e", 0.2836, 0.2249, 0.1689]]}}, "notes_on_the_results": {"notes": ["Through its 6 O, Zr1 shares edges with 2 Ti, and corners with 4 Zr (Zr–O–Zr 121 to 127°) and 4 Sn. Through its 6 O, Zr2 shares edges with 2 Sn, and corners with 4 Zr (Zr–O–Zr 121 to 127°) and 4 Ti. Through its 6 O, Ti shares edges with 2 Zr, and corners with 4 Zr and 4 Sn. Through its 6 O, Sn shares edges with 2 Zr, and corners with 4 Zr and 4 Ti.", "The formation energy is relative to ω-Zr (lower in r²SCAN than its usual form), ω-Ti (lower in r²SCAN than its usual form), grey Sn and O₂ molecules.", "The TiO₂ in the mixture lies 14 meV per atom below its usual form, which is in space group P4_2/mnm (COD 9001681).", "No moments survive from a start with parallel spins.", "The band gap is indirect, from Γ to a point near k = (0.19, 0, −0.37). The least direct gap lies at a point near k = (0.19, 0, −0.37). Here k is in the reciprocal axes of the conventional cell."]}, "run_times": {"relaxation_and_ground_state": ["r²SCAN single point, 3 runs (12 atoms): from 5 s (48 k-points) to 55 s (72 k-points, spin-polarised) on 4 vCPUs, summing to 82 s.", "r²SCAN relaxation (12 atoms, 72 k-points, 5 steps): 20 s on 4 vCPUs (Intel Xeon Platinum 8488C).", "r²SCAN single point with band energies (12 atoms, 72 k-points, bands at 148 k-points): 6 s on 16 vCPUs (AMD EPYC).", "r²SCAN single point with band energies, 2 runs (12 atoms, 72 k-points): 18 s (bands at 30 k-points) and 21 s (bands at 21 k-points) on 4 vCPUs (Intel Xeon).", "r²SCAN+SOC single point with band energies (12 atoms, 48 k-points, bands at 13 k-points): 49 s on 4 vCPUs (Intel Xeon Platinum 8488C).", "Together these used 14 vCPU-minutes."]}}